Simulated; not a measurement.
{"formula": "Sn2P2Se6", "space_group": "P2_1/c", "property": "relaxed structure and ground state", "method": {"name": "BEEF-vdW", "program": "VASP 6.6.1", "in_general": "The crystal is relaxed with density functional theory in VASP, a plane-wave PAW code, using BEEF-vdW, a nonlocal van der Waals functional that was trained on molecules, solids and surfaces, with spin. DFT starts from a learned potential's guess (PET-MAD or PET-OMat) where that lies near the starting structure, and from the starting structure too where the guess goes far. A few collinear magnetic orders are tried wherever a moment survives, and the relaxation keeps the starting symmetry unless such an order lowers it. All this is at 0 K, for perfectly ordered crystals, without zero-point energy, spin–orbit coupling or a Hubbard U. VASP gives the energies, forces and stresses, and our own optimiser moves the atoms and the cell, with the stress corrected for the finite cutoff."}, "notes": ["Its formula, as written here, counts as 2 formula units."], "values": {"volume_Å3_per_atom": 28.03, "density_g_per_cm3": 4.58, "formation_energy_eV_per_atom": -0.26, "band_gap_eV": 1.42, "least_direct_gap_eV": 1.54, "magnetic_order": "none"}, "structure": {"cell": {"a": 7.021, "b": 7.91, "c": 12.179, "beta": 124}, "sites": [["Sn", "4e", 0.255, 0.1277, 0.2924], ["P", "4e", 0.1203, 0.6036, 0.0676], ["Se", "4e", 0.1023, 0.1936, 0.9399], ["Se", "4e", 0.2902, 0.6971, 0.968], ["Se", "4e", 0.3705, 0.0066, 0.7644]], "relaxed_in": "BEEF-vdW", "starting_structure": "a measured one from the Crystallography Open Database", "before_relaxation": {"space_group": "P2_1/c", "cell": {"a": 6.81, "b": 7.679, "c": 11.706, "beta": 124.47}, "sites": [["Sn", "4e", 0.2158, 0.1251, 0.254], ["P", "4e", 0.1249, 0.6062, 0.0649], ["Se", "4e", 0.1083, 0.1916, 0.944], ["Se", "4e", 0.2862, 0.6979, 0.9585], ["Se", "4e", 0.3787, 0.0075, 0.7693]]}}, "measured": ["Measured at an unlisted temperature: a = 6.810 Å, b = 7.679 Å, c = 11.706 Å and β = 124.47° (Soviet Physics, Crystallography 33, 761, 1988; COD 1540830). The relaxed volume is 11.1% larger. In the measured cell, the relaxed fractional coordinates put the farthest atom 0.37 Å from its measured place."], "notes_on_the_results": {"notes": ["Relaxed Sn₂P₂Se₆ (its formula unit is taken as SnPSe₃): space group P2_1/c, 20 atoms in the primitive cell, 28.03 Å³ per atom, 4.58 g/cm³", "Neighbours: Sn has 5 Se at 2.92 to 3.26 Å [2 more Se at 3.58 to 3.61 Å]. P has 3 Se (2 at 2.21 and 1 at 2.25 Å) and 1 P at 2.27 Å. Se1 has 1 P at 2.21 Å and 1 Sn at 2.92 Å (P–Se–Sn 97°). Se2 has 1 P at 2.25 Å and 2 Sn at 2.93 and 3.26 Å. Se3 has 1 P at 2.21 Å and 2 Sn at 3.07 and 3.25 Å.", "DFT ends in this structure from the starting structure.", "Formation energy: −0.260 eV per atom, from grey Sn (space group Fd-3m), black P (space group Cmce; measured enthalpies usually start from red P or else from white P, which lies higher) and trigonal Se (space group P3_121).", "Magnetism: no moments survive from a start with parallel spins.", "Band gap (BEEF-vdW): 1.42 eV, indirect, from a point near k = (0, 0.26, 0) to a point near k = (0.5, 0.17, 0). The least direct gap is 1.54 eV, at a point near k = (0.44, 0.01, −0.74). Here k is in the reciprocal axes of the conventional cell."]}, "run_times": {"this_calculation": ["VASP, BEEF-vdW single point, 2 runs (20 atoms, 12 k-points, spin-polarised, light settings): 83 to 90 s each on 32 vCPUs (AMD EPYC).", "The learned potential PET-OMat, finite-difference Hessian to precondition DFT's relaxation, 5 runs (20 atoms): 11 to 12 s each on 4 vCPUs (AMD EPYC), summing to 58 s.", "VASP, BEEF-vdW relaxation, 5 runs (20 atoms): from 3.3 min (36 k-points, 3 steps) to 6.4 min (8 k-points, 8 steps) on 32 vCPUs, summing to 24 min.", "VASP, BEEF-vdW single point with band energies (20 atoms, 24 k-points, bands at 118 k-points): 6.4 min on 32 vCPUs (Intel Xeon).", "Together these used 18 vCPU-hours."]}}